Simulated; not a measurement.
{"formula": "V3W2Mo3", "space_group": "Immm", "property": "orbital make-up of the electronic states", "method": {"name": "r²SCAN, with Löwdin's projections of the states", "program": "our DFT code", "known_error": "In our tests on 61 crystals, our DFT code and VASP agreed within 0.05 eV on a centre and 1 point on a share nine times in ten, but another choice of orbitals often changes a share by 10 to 60% of itself, and typically moves a centre by 0.1 eV, or by 0.3 for an early metal's d and 0.7 for a metal's p."}, "notes": ["Our DFT code projects the states on free atoms' orbitals, made orthogonal by Löwdin's method, and our own script averages over energy, so counts and shares are approximate.", "A shell's centre is the mean energy of the middle 80% of its filled states, over all its element's atoms, and its marks are the means around their 10% and 90% points. Its count includes its share of the bonds, so a formally empty shell has one too.", "Energies are from the Fermi level, and states are counted down to −17 eV. A shell may have gaps between its marks, so its centre is a mean and needn't be a level. Weight in a distant band can pull a mark far out, and the centre too.", "Densities of states are of both spins, and are converged to about 5%, except beside narrow peaks and in dips. Those at the Fermi level are averaged over about 0.1 eV, so beside a steep edge they take in its tail.", "The rest of the states lies in shells that aren't named, such as most elements' outer s, or in no orbital, as between the atoms. Most metals' empty p shells aren't projected on, so their neighbours' counts and shares take in part of that weight.", "These states are calculated without spin–orbit coupling, which would split W 5d."], "caution": "The crystal's structure or ground state is in some doubt; see the notes after the results.", "values": {"filled_shells": {"V 3d": {"electrons_per_atom": 3.9, "centre_eV": -1.57, "lower_mark_eV": -3.7, "upper_mark_eV": -0.4}, "W 5d": {"electrons_per_atom": 4.9, "centre_eV": -2.54, "lower_mark_eV": -4.4, "upper_mark_eV": -0.7}, "Mo 4d": {"electrons_per_atom": 5.3, "centre_eV": -2.55, "lower_mark_eV": -4.3, "upper_mark_eV": -0.9}}, "states_at_the_fermi_level_per_eV_per_atom": 0.47, "mean_states_per_eV_per_atom_in_ranges_from_the_fermi_level": {"−1.5 to 0 eV": 1.2, "−0.3 to 0 eV": 0.62, "0 to 0.3 eV": 0.47, "0 to 1.5 eV": 0.62}, "shares_at_the_fermi_level_percent": {"V 3d": 45, "Mo 4d": 20, "W 5d": 15, "the rest": 20}, "states_at_the_fermi_level_per_eV_per_atom_of_its_element": {"V 3d": 0.56, "W 5d": 0.28, "Mo 4d": 0.25}}, "structure": {"cell": {"a": 4.347, "b": 4.398, "c": 12.354}, "sites": [["V", "2a", 0, 0, 0], ["V", "4j", 0.5, 0, 0.3778], ["W", "4i", 0, 0, 0.2485], ["Mo", "2c", 0.5, 0.5, 0], ["Mo", "4j", 0.5, 0, 0.1247]], "relaxed_in": "r²SCAN", "starting_structure": "a calculated one from the Alexandria database"}, "ground_state": {"method": "r²SCAN", "program": "our DFT code", "energy_above_hull_meV_per_atom": 18, "magnetic_order": "none"}, "notes_on_the_results": {"notes": ["Within 1.5 eV of the Fermi level the density of states, per eV and atom and averaged over about 0.1 eV, is highest (1.60) at −0.80 eV. It stays above half of that from −2.78 to −0.23 eV, which reaches beyond those 1.5 eV. Within 1.5 eV of the Fermi level it is lowest (0.44) at +0.30 eV.", "The remaining notes are on the crystal's structure and ground state.", "Another structure of this formula, one from Alexandria in space group Immm too but with its atoms arranged differently, lies 12 meV per atom below the crystal."]}, "run_times": {"this_property": ["Our DFT code, r²SCAN single point with density of states (8 atoms, 9×9×9 k-mesh, 16×16×16 k-mesh for the density of states): 36 s on 16 vCPUs (Intel Xeon)."]}}